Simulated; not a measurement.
{"material": "Pm-3m MgAg(110) on P6₃/mmc C(0001)", "family": "joints between two conductors", "design": {"substrate": "C P6_3/mmc", "film": "MgAg", "fit": 1}, "method": "One abrupt interface between two stoichiometric slabs in vacuum, at 0 K, with the film strained to the substrate. Indices are on the axes of each space group's standard setting. Each crystal was relaxed beforehand in r²SCAN+rVV10 in VASP. The learned potential PET-MAD ranked its faces and endings, and with D3 chose the arrangement, and but for magnetic metals and some other magnets set the film's thinning and inner displacements and each slab's far face, which DFT holds as they are. r²SCAN+rVV10 in our DFT code (PAW, 480 eV, dipole correction) relaxed up to 6 Å on each side of the interface, and the same atoms of each slab alone, for up to three pairs of endings. The values are those of the pair with the highest work of separation less the cost of its two cuts, which is the potential's less what the bare slabs gain in DFT.", "check_against_measurements": {"summary": "The works were compared with published values for 30 pairs. The 6 pairs of solid elements, whose values rest on estimated surface energies, were 0.27 J/m² off (root mean square), but the 24 of a metal on a carbide, nitride or boride, mostly measured as liquid drops and then raised by 28% (the median by which the solid metals' calculated surface energies exceed their liquids' measured surface tensions), were 1.3 J/m² too high on average, and their differences hardly beat predicting none (1.15 against 1.26 J/m²). The work functions of 41 faces, nearly all of elements, were 0.31 eV off, and 0.11 eV too low on average. Works between other compounds, and the distance, are unchecked. About a fifth of the library was added after this comparison: most of its magnets, ordered alloys and semimetals, every crystal of over 24 atoms, and those with Pr, Nd or a noble gas.", "properties": {"work of separation": {"bar": "missed, with an error in a change of 1.18 J/m², against a bar of 0.45 and 1.44 for predicting no change", "least_change_taken_as_resolved": "1.45 J/m²"}, "contact potential": {"bar": "missed, with an error in a change of 0.41 eV, against a bar of 0.30 and 0.82 for predicting no change", "least_change_taken_as_resolved": "0.45 eV"}}}, "warnings": ["Nothing tests how far the two crystals would react in time, or whether this interface could be grown. Other faces, endings or oxygen contents can give very different values."], "caution": "Some of these results are doubtful; see the notes after them.", "substrate": {"formula": "C", "space_group": "P6_3/mmc", "lattice_lengths_A": [2.456, 2.456, 6.64], "face": "(0001)", "cells_in_the_ending": 1, "outer_planes_before_relaxing": "C₂, C₂ at 3.3 Å", "bare_work_function_eV": 4.3}, "film": {"formula": "MgAg", "space_group": "Pm-3m", "lattice_lengths_A": [3.286, 3.286, 3.286], "face": "(110)", "cells_in_the_ending": 1, "outer_planes_before_relaxing": "MgAg, MgAg at 2.3 Å", "on_the_relaxed_bare_face": "each element's outermost atom lies at a depth of 0.0 Å for Mg and 0.2 Å for Ag", "note": "The lattice lengths are the unstrained crystal's, and the bare levels the strained film's.", "bare_work_function_eV": 4.19}, "fit": "7 cells of MgAg(110) on 20 of C(0001), with [2-21] along [1-210], in 104.5 Å² and 230 atoms; the film is strained by −0.1% and −2.1% in the plane and +1.1% along its normal", "values": {"work_of_separation_J_per_m2": 0.34, "shortest_distance_across_A": 3.39, "contact_potential_eV": -0.11}, "standard_errors": {"contact_potential_eV": 0.19}, "definitions": {"work_of_separation_J_per_m2": "The energy to part the interface into two relaxed slabs, with the film still strained.", "shortest_distance_across_A": "The shortest distance between an atom of the substrate and one of the film.", "contact_potential_eV": "The film's work function less the substrate's, on the bare faces that join.", "standard_errors": "Rough allowances for tied endings, a field in a slab, charge in r²SCAN's bands or a semimetal's gap on the k-mesh. They aren't statistical, and leave out the method's own error."}, "search": ["the learned potential PET-MAD, with D3's dispersion, relaxed 32 placings, and has a work of separation of 0.28 J/m² for this one", "C ends, before relaxing and in one cell of its face, in C₂, C₂ at 3.3 Å", "MgAg ends, before relaxing and in one cell of its face, in MgAg, MgAg at 2.3 Å"], "other_endings": [], "bonding": "shortest distance across 3.39 Å (Mg–C, the film's atom first); contacts within 1.17 times their covalent radii and 0.7 Å of both atoms' shortest: none", "structure": {"cell_A": [[-4.912, -8.508, 0.0], [9.824, -4.254, 0.0], [0.0, 0.0, 36.0]], "symbols": "C C C C C C C C C C C C C C C C C C C C C C C C C C C C C C C C C C C C C C C C C C C C C C C C C C C C C C C C C C C C C C C C C C C C C C C C C C C C C C C C C C C C C C C C C C C C C C C C C C C C C C C C C C C C C C C C C C C C C C C C C C C C C C C C C C C C C C C C C C C C C C C C C C C C C C C C C C C C C C C C Mg Ag Mg Ag Mg Ag Mg Ag Mg Ag Mg Ag Mg Ag Mg Ag Mg Ag Mg Ag Mg Ag Mg Ag Mg Ag Mg Ag Mg Ag Mg Ag Mg Ag Mg Ag Mg Ag Mg Ag Mg Ag Mg Ag Mg Ag Mg Ag Mg Ag Mg Ag Mg Ag Mg Ag Mg Ag Mg Ag Mg Ag Mg Ag Mg Ag Mg Ag Mg Ag", "substrate_atoms": 160, "positions_from_the_learned_potential_A": [[-2.48, -8.51, 6.53], [-2.48, -7.09, 6.53], [-2.46, -8.51, 10.04], [-1.23, -7.8, 10.04], [-2.42, -8.46, 13.54], [-2.43, -7.05, 13.54], [-2.41, -8.47, 16.91], [-1.18, -7.77, 16.91], [6.12, -10.64, 6.53], [6.12, -9.22, 6.53], [6.13, -10.64, 10.04], [-2.46, -5.67, 10.04], [6.16, -10.6, 13.53], [6.17, -9.18, 13.53], [-3.65, -6.34, 16.91], [-2.41, -5.64, 16.91], [1.21, -10.64, 6.53], [1.21, -9.22, 6.53], [1.22, -10.64, 10.04], [2.45, -9.93, 10.04], [1.26, -10.6, 13.54], [1.26, -9.19, 13.53], [1.28, -10.59, 16.9], [2.5, -9.88, 16.9], [-0.02, -8.51, 6.53], [-0.02, -7.09, 6.53], [-0.01, -8.51, 10.04], [1.22, -7.8, 10.04], [0.03, -8.47, 13.54], [0.03, -7.05, 13.53], [0.06, -8.47, 16.9], [1.28, -7.75, 16.9], [-1.25, -6.39, 6.53], [-1.25, -4.97, 6.53], [-1.23, -6.38, 10.04], [-0.01, -5.67, 10.04], [-1.2, -6.34, 13.54], [-1.19, -4.93, 13.54], [-1.18, -6.35, 16.91], [0.04, -5.63, 16.91], [7.35, -8.51, 6.53], [7.35, -7.09, 6.53], [7.36, -8.51, 10.04], [-1.23, -3.55, 10.04], [-2.42, -4.22, 13.54], [7.4, -7.06, 13.54], [-2.41, -4.21, 16.91], [-1.19, -3.5, 16.91], [3.66, -10.64, 6.53], [3.66, -9.22, 6.53], [3.68, -10.64, 10.04], [4.91, -9.93, 10.04], [3.71, -10.61, 13.53], [3.71, -9.19, 13.53], [3.73, -10.59, 16.9], [4.96, -9.88, 16.9], [2.44, -8.51, 6.53], [2.44, -7.09, 6.53], [2.45, -8.51, 10.04], [3.68, -7.8, 10.04], [2.49, -8.48, 13.53], [2.49, -7.06, 13.54], [2.5, -8.46, 16.9], [3.73, -7.75, 16.91], [1.21, -6.39, 6.53], [1.21, -4.97, 6.53], [1.22, -6.38, 10.04], [2.45, -5.67, 10.04], [1.26, -6.36, 13.53], [1.26, -4.94, 13.54], [1.27, -6.33, 16.91], [2.5, -5.63, 16.92], [-0.02, -4.26, 6.53], [-0.02, -2.84, 6.53], [-0.01, -4.26, 10.04], [1.22, -3.55, 10.04], [0.04, -4.23, 13.53], [0.04, -2.81, 13.53], [0.04, -4.21, 16.92], [1.27, -3.51, 16.93], [8.58, -6.39, 6.53], [8.58, -4.97, 6.53], [8.59, -6.38, 10.04], [-0.01, -1.42, 10.04], [-1.19, -2.1, 13.53], [8.63, -4.94, 13.53], [-1.18, -2.09, 16.91], [0.05, -1.38, 16.92], [4.89, -8.51, 6.53], [4.89, -7.09, 6.53], [4.91, -8.51, 10.04], [6.13, -7.8, 10.04], [4.94, -8.48, 13.53], [4.95, -7.06, 13.53], [4.96, -8.46, 16.91], [6.18, -7.76, 16.92], [3.66, -6.39, 6.53], [3.66, -4.97, 6.53], [3.68, -6.38, 10.04], [4.91, -5.67, 10.04], [3.72, -6.35, 13.53], [3.72, -4.93, 13.53], [3.73, -6.34, 16.91], [4.96, -5.63, 16.91], [2.44, -4.26, 6.53], [2.44, -2.84, 6.53], [2.45, -4.26, 10.04], [3.68, -3.55, 10.04], [2.49, -4.22, 13.54], [2.49, -2.81, 13.54], [2.51, -4.21, 16.93], [3.73, -3.5, 16.91], [1.21, -2.13, 6.53], [1.21, -0.71, 6.53], [1.22, -2.13, 10.04], [2.45, -1.42, 10.04], [1.26, -2.09, 13.54], [1.27, -0.67, 13.54], [1.27, -2.09, 16.92], [2.5, -1.38, 16.91], [9.8, -4.26, 6.53], [4.89, -11.35, 6.53], [9.82, -4.26, 10.04], [-3.69, -7.8, 10.04], [-4.88, -8.48, 13.54], [4.94, -11.31, 13.54], [-4.87, -8.47, 16.9], [-3.64, -7.76, 16.9], [6.12, -6.39, 6.53], [6.12, -4.97, 6.53], [6.13, -6.38, 10.04], [7.36, -5.67, 10.04], [6.17, -6.35, 13.53], [6.17, -4.93, 13.53], [6.19, -6.34, 16.92], [7.42, -5.63, 16.91], [4.89, -4.26, 6.53], [4.89, -2.84, 6.53], [4.91, -4.26, 10.04], [6.13, -3.55, 10.04], [4.94, -4.22, 13.54], [4.94, -2.8, 13.53], [4.96, -4.21, 16.91], [6.19, -3.5, 16.91], [3.66, -2.13, 6.53], [-1.25, -9.22, 6.53], [3.68, -2.13, 10.04], [-0.01, -9.93, 10.04], [3.72, -2.09, 13.54], [-1.2, -9.18, 13.54], [3.73, -2.08, 16.91], [0.05, -9.88, 16.9], [7.35, -4.26, 6.53], [2.44, -11.35, 6.53], [7.36, -4.26, 10.04], [3.68, -12.06, 10.04], [7.4, -4.22, 13.53], [2.48, -11.32, 13.53], [7.42, -4.21, 16.9], [3.73, -12.01, 16.91], [2.71, -4.4, 29.47], [2.01, -7.13, 29.24], [0.95, -5.92, 26.99], [3.76, -5.62, 27.08], [2.7, -4.41, 24.71], [2.0, -7.14, 24.71], [0.95, -5.92, 22.42], [3.76, -5.62, 22.34], [2.7, -4.41, 19.99], [2.0, -7.15, 20.19], [4.81, -6.83, 29.47], [4.11, -9.57, 29.24], [3.05, -8.36, 26.99], [5.86, -8.05, 27.08], [4.81, -6.84, 24.71], [4.11, -9.57, 24.71], [3.05, -8.36, 22.42], [5.86, -8.05, 22.34], [4.81, -6.85, 20.0], [4.11, -9.57, 20.19], [1.3, -9.87, 29.47], [5.52, -4.1, 29.24], [4.46, -2.89, 26.99], [2.35, -11.09, 27.08], [1.3, -9.88, 24.71], [5.51, -4.1, 24.71], [4.46, -2.89, 22.42], [2.35, -11.09, 22.34], [1.29, -9.88, 20.0], [5.51, -4.11, 20.17], [6.92, -9.26, 29.47], [-3.61, -7.74, 29.24], [5.16, -10.79, 26.99], [-1.86, -6.23, 27.08], [6.91, -9.27, 24.71], [-3.61, -7.75, 24.71], [5.16, -10.79, 22.42], [-1.86, -6.23, 22.33], [6.92, -9.26, 19.98], [-3.61, -7.73, 20.17], [8.32, -3.79, 29.47], [7.62, -6.53, 29.24], [6.56, -5.32, 26.99], [9.37, -5.01, 27.08], [8.32, -3.8, 24.71], [7.61, -6.53, 24.71], [6.56, -5.32, 22.42], [9.37, -5.01, 22.34], [8.32, -3.79, 19.99], [7.62, -6.52, 20.19], [-0.8, -7.44, 29.47], [3.41, -1.67, 29.24], [-2.56, -8.96, 26.99], [0.25, -8.66, 27.08], [-0.81, -7.44, 24.71], [3.4, -1.67, 24.71], [-2.56, -8.96, 22.41], [0.24, -8.66, 22.34], [-0.81, -7.44, 19.98], [3.4, -1.68, 20.17], [0.6, -1.97, 29.47], [-0.1, -4.7, 29.24], [-1.16, -3.49, 26.99], [1.65, -3.19, 27.08], [0.6, -1.98, 24.71], [-0.11, -4.71, 24.71], [-1.15, -3.49, 22.42], [1.65, -3.19, 22.34], [0.6, -1.96, 19.98], [-0.1, -4.7, 20.18]], "relaxed_positions_A": [[-2.48, -8.51, 6.53], [-2.48, -7.09, 6.53], [-2.46, -8.51, 10.04], [-1.23, -7.8, 10.04], [-2.46, -8.48, 13.41], [-2.45, -7.06, 13.41], [-2.37, -8.44, 16.76], [-1.14, -7.73, 16.77], [6.12, -10.64, 6.53], [6.12, -9.22, 6.53], [6.13, -10.64, 10.04], [-2.46, -5.67, 10.04], [6.14, -10.61, 13.41], [6.14, -9.19, 13.41], [-3.6, -6.31, 16.76], [-2.37, -5.6, 16.76], [1.21, -10.64, 6.53], [1.21, -9.22, 6.53], [1.22, -10.64, 10.04], [2.45, -9.93, 10.04], [1.23, -10.61, 13.41], [1.23, -9.19, 13.41], [1.31, -10.57, 16.76], [2.54, -9.86, 16.76], [-0.02, -8.51, 6.53], [-0.02, -7.09, 6.53], [-0.01, -8.51, 10.04], [1.22, -7.8, 10.04], [0.0, -8.48, 13.41], [0.0, -7.06, 13.41], [0.09, -8.44, 16.75], [1.31, -7.73, 16.74], [-1.25, -6.39, 6.53], [-1.25, -4.97, 6.53], [-1.23, -6.38, 10.04], [-0.01, -5.67, 10.04], [-1.23, -6.35, 13.41], [-1.23, -4.93, 13.41], [-1.14, -6.31, 16.76], [0.09, -5.6, 16.75], [7.35, -8.51, 6.53], [7.35, -7.09, 6.53], [7.36, -8.51, 10.04], [-1.23, -3.55, 10.04], [-2.45, -4.23, 13.41], [7.37, -7.06, 13.41], [-2.37, -4.18, 16.74], [-1.14, -3.48, 16.74], [3.66, -10.64, 6.53], [3.66, -9.22, 6.53], [3.68, -10.64, 10.04], [4.91, -9.93, 10.04], [3.68, -10.6, 13.41], [3.68, -9.18, 13.41], [3.77, -10.57, 16.76], [4.99, -9.86, 16.75], [2.44, -8.51, 6.53], [2.44, -7.09, 6.53], [2.45, -8.51, 10.04], [3.68, -7.8, 10.04], [2.45, -8.48, 13.4], [2.46, -7.06, 13.41], [2.54, -8.44, 16.74], [3.77, -7.73, 16.73], [1.21, -6.39, 6.53], [1.21, -4.97, 6.53], [1.22, -6.38, 10.04], [2.45, -5.67, 10.04], [1.23, -6.35, 13.41], [1.23, -4.93, 13.41], [1.31, -6.31, 16.74], [2.54, -5.6, 16.75], [-0.02, -4.26, 6.53], [-0.02, -2.84, 6.53], [-0.01, -4.26, 10.04], [1.22, -3.55, 10.04], [0.0, -4.23, 13.41], [0.0, -2.81, 13.41], [0.08, -4.18, 16.75], [1.31, -3.48, 16.76], [8.58, -6.39, 6.53], [8.58, -4.97, 6.53], [8.59, -6.38, 10.04], [-0.01, -1.42, 10.04], [-1.23, -2.1, 13.41], [8.6, -4.94, 13.41], [-1.14, -2.06, 16.76], [0.08, -1.35, 16.77], [4.89, -8.51, 6.53], [4.89, -7.09, 6.53], [4.91, -8.51, 10.04], [6.13, -7.8, 10.04], [4.91, -8.48, 13.4], [4.91, -7.06, 13.41], [5.0, -8.44, 16.74], [6.22, -7.73, 16.74], [3.66, -6.39, 6.53], [3.66, -4.97, 6.53], [3.68, -6.38, 10.04], [4.91, -5.67, 10.04], [3.69, -6.35, 13.41], [3.69, -4.93, 13.41], [3.77, -6.31, 16.74], [5.0, -5.6, 16.75], [2.44, -4.26, 6.53], [2.44, -2.84, 6.53], [2.45, -4.26, 10.04], [3.68, -3.55, 10.04], [2.46, -4.22, 13.41], [2.46, -2.81, 13.41], [2.54, -4.18, 16.76], [3.77, -3.48, 16.76], [1.21, -2.13, 6.53], [1.21, -0.71, 6.53], [1.22, -2.13, 10.04], [2.45, -1.42, 10.04], [1.23, -2.1, 13.41], [1.23, -0.68, 13.41], [1.31, -2.06, 16.77], [2.54, -1.35, 16.77], [9.8, -4.26, 6.53], [4.89, -11.35, 6.53], [9.82, -4.26, 10.04], [-3.69, -7.8, 10.04], [-4.91, -8.48, 13.41], [4.91, -11.31, 13.41], [-4.82, -8.44, 16.77], [-3.6, -7.73, 16.76], [6.12, -6.39, 6.53], [6.12, -4.97, 6.53], [6.13, -6.38, 10.04], [7.36, -5.67, 10.04], [6.14, -6.35, 13.41], [6.14, -4.93, 13.41], [6.23, -6.31, 16.74], [7.45, -5.6, 16.76], [4.89, -4.26, 6.53], [4.89, -2.84, 6.53], [4.91, -4.26, 10.04], [6.13, -3.55, 10.04], [4.91, -4.23, 13.41], [4.92, -2.81, 13.41], [5.0, -4.19, 16.75], [6.22, -3.48, 16.76], [3.66, -2.13, 6.53], [-1.25, -9.22, 6.53], [3.68, -2.13, 10.04], [-0.01, -9.93, 10.04], [3.68, -2.1, 13.41], [-1.23, -9.19, 13.41], [3.77, -2.06, 16.77], [0.08, -9.86, 16.76], [7.35, -4.26, 6.53], [2.44, -11.35, 6.53], [7.36, -4.26, 10.04], [3.68, -12.06, 10.04], [7.37, -4.23, 13.41], [2.46, -11.31, 13.41], [7.45, -4.18, 16.76], [3.77, -11.98, 16.77], [2.71, -4.39, 29.75], [2.01, -7.13, 29.52], [0.95, -5.92, 27.28], [3.76, -5.61, 27.36], [2.7, -4.4, 24.99], [2.0, -7.13, 24.99], [0.95, -5.92, 22.65], [3.75, -5.61, 22.57], [2.7, -4.4, 20.14], [1.99, -7.13, 20.39], [4.81, -6.82, 29.75], [4.11, -9.56, 29.52], [3.05, -8.35, 27.28], [5.86, -8.04, 27.36], [4.81, -6.83, 24.99], [4.1, -9.56, 24.99], [3.05, -8.35, 22.65], [5.86, -8.04, 22.57], [4.8, -6.83, 20.16], [4.11, -9.56, 20.39], [1.3, -9.86, 29.75], [5.52, -4.09, 29.52], [4.46, -2.88, 27.28], [2.35, -11.08, 27.36], [1.3, -9.87, 24.99], [5.51, -4.09, 24.99], [4.46, -2.88, 22.65], [2.35, -11.08, 22.57], [1.3, -9.87, 20.15], [5.51, -4.09, 20.39], [6.92, -9.25, 29.75], [-3.61, -7.73, 29.52], [5.16, -10.78, 27.28], [-1.86, -6.22, 27.36], [6.91, -9.26, 24.99], [-3.61, -7.74, 24.99], [5.16, -10.78, 22.65], [-1.86, -6.22, 22.57], [6.91, -9.26, 20.15], [-3.61, -7.74, 20.39], [8.32, -3.78, 29.75], [7.62, -6.52, 29.52], [6.56, -5.31, 27.28], [9.37, -5.0, 27.36], [8.31, -3.79, 24.99], [7.61, -6.52, 24.99], [6.56, -5.31, 22.65], [9.37, -5.0, 22.57], [8.31, -3.79, 20.14], [7.61, -6.52, 20.39], [-0.8, -7.43, 29.75], [3.41, -1.66, 29.52], [-2.56, -8.96, 27.28], [0.25, -8.65, 27.36], [-0.81, -7.44, 24.99], [3.4, -1.66, 24.99], [-2.56, -8.96, 22.65], [0.24, -8.65, 22.57], [-0.81, -7.44, 20.14], [3.4, -1.66, 20.39], [0.6, -1.96, 29.75], [-0.1, -4.7, 29.52], [-1.16, -3.49, 27.28], [1.65, -3.18, 27.36], [0.6, -1.97, 24.99], [-0.11, -4.7, 24.99], [-1.16, -3.49, 22.65], [1.65, -3.18, 22.56], [0.6, -1.96, 20.14], [-0.11, -4.7, 20.39]], "largest_force_eV_per_A": 0.126}, "notes_on_the_results": {"warnings": ["C has few states at its Fermi level, which its faces, strain or doping can therefore move, and it's calculated without spin–orbit coupling. On this k-mesh its slab shows a gap of 0.39 eV, within which that level is unsure, and the standard errors allow half of it."]}, "run_times": ["structure search with the learned potential PET-MAD and D3 (230 atoms): 1,221 s on 16 vCPUs (AMD EPYC).", "r²SCAN+rVV10 relaxation of a slab in our DFT code, 3 runs (70 to 230 atoms): 42 to 761 s each on 16 vCPUs (AMD EPYC).", "r²SCAN+rVV10 single point of a slab in our DFT code (230 atoms): 350 s on 60 vCPUs (AMD EPYC).", "r²SCAN+rVV10 single point of a slab in our DFT code, 2 runs (70 to 160 atoms): 165 to 389 s each on 16 vCPUs (AMD EPYC)."]}